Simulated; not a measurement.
{"formula": "DyOsB2", "space_group": "Pnma", "property": "Bader charges", "method": {"name": "r²SCAN, with Bader's analysis of the density", "program": "our DFT code", "known_error": "In our tests on ten compounds of lanthanides with 4f in the core, our DFT code's charge on the lanthanide was 0.03 to 0.08 e higher than VASP's, and no other element's differed by more."}, "notes": ["A Bader charge is not an oxidation state: in a salt it's usually smaller, and in an alloy it also counts how the atoms share the space.", "Our own script averages the atoms' charges, and gives any maximum of the density on a bond between two like atoms of a non-metal or metalloid to those atoms.", "Electrons between the atoms, as in an electride, count as an atom's unless the density has a maximum there.", "The values leave out spin–orbit coupling.", "The remaining notes are on the crystal's structure and ground state.", "Dy is calculated as trivalent, with its 4f electrons held in the core, so their moment and levels are left out. Its PAW file is pslibrary's, regenerated with an added f projector that was set by agreement with VASP.", "The ground state's values with spin–orbit coupling are our DFT code's without it, plus the changes that VASP finds in r²SCAN, since our DFT code can't add it with our PAW files that hold 4f electrons in the core."], "values": {"mean_charges_e": {"Dy": 1.57, "Os": -0.52, "B": -0.52}, "mean_basin_volumes_Å3": {"Dy": 13.9, "Os": 18.1, "B": 8.7}}, "structure": {"cell": {"a": 5.871, "b": 5.299, "c": 6.364}, "sites": [["Dy", "4c", 0.0092, 0.25, 0.1647], ["Os", "4c", 0.1771, 0.25, 0.6806], ["B", "8d", 0.137, 0.5822, 0.4598]], "relaxed_in": "r²SCAN", "starting_structure": "a calculated one from the Materials Project"}, "ground_state": {"method": "r²SCAN", "program": "our DFT code", "energy_above_hull_meV_per_atom": 0, "magnetic_order_without_4f_moments": "none"}, "run_times": {"this_property": ["Our DFT code, r²SCAN single point with Bader charges (16 atoms, 448 k-points): 26 s on 16 vCPUs (AMD EPYC)."]}}